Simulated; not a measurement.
{"formula": "ThP2O7", "space_group": "Pa-3", "property": "band gap", "method": {"name": "HSE06, without phonons or spin–orbit coupling, but for the values that name the coupling", "program": "dft"}, "notes": ["The change that spin–orbit coupling makes to the gap is from HSE06 made self-consistent with it.", "The remaining notes are on the crystal's structure and ground state.", "A real form can lie above another if it is made at high pressure or temperature. DFT can also misrank two forms, as r²SCAN puts rutile above anatase, and hcp Co above bcc."], "values": {"band_gap_eV": 7.34, "gap_type": "indirect", "valence_top_at": "X", "conduction_bottom_at": "Γ", "least_direct_gap_eV": 7.41, "least_direct_gap_at": "Γ", "band_gap_with_spin_orbit_eV": 7.34, "least_direct_gap_with_spin_orbit_eV": 7.41}, "structure": {"cell": {"a": 8.983}, "sites": [["Th", "4a", 0, 0, 0], ["P", "8c", 0.3988, 0.3988, 0.3988], ["O", "4b", 0.5, 0.5, 0.5], ["O", "24d", 0.0557, 0.7392, 0.4291]], "relaxed_in": "r²SCAN", "starting_structure": "a calculated one from the Materials Project"}, "ground_state": {"method": "r²SCAN", "program": "dft", "energy_above_hull_meV_per_atom": 19, "band_gap_eV": 6.08, "band_gap_with_spin_orbit_eV": 6.07, "magnetic_order": "none"}, "notes_on_the_results": {"notes": ["The remaining notes are on the crystal's structure and ground state.", "Another structure of this formula, one built by analogy with a form of UP₂O₇, in space group P2_12_12_1, lies 7 meV per atom below the crystal."], "on_the_method": {"known_error": "In our tests on 19 crystals other than halides to which it gave over 6 eV, HSE06 missed the measured gap, mostly an edge of absorption, by 0.65 eV on average, and was usually too narrow."}}, "run_times": {"this_property": ["HSE06 single point with band energies (40 atoms, 3×3×3 k-mesh, bands at 4 k-points): 47 s on 32 vCPUs (AMD EPYC).", "HSE06 single point (40 atoms, 2×2×2 k-mesh): 20 s on 16 vCPUs (AMD EPYC).", "HSE06+SOC single point (40 atoms, 2×2×2 k-mesh): 69 s on 32 vCPUs (AMD EPYC).", "Together these used 67 vCPU-minutes."]}}